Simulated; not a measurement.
{"formula": "TaV4Al3", "space_group": "Pmmm", "property": "plasma frequency and Fermi velocity", "method": {"name": "r²SCAN", "program": "The DFT code and BoltzTraP2 26.3.1", "known_error": "In our tests on 28 metals, its plasma frequencies missed the measured ones by 13% in the median and were mostly too high, most of all in the magnets Fe and FeSn, at 1.7 and 2.6 times the measured."}, "notes": ["BoltzTraP2 interpolated the bands from 2736 irreducible k-points. The sums over the Fermi surface are at 300 K, without spin–orbit coupling. The plasma frequency is Drude's, unscreened. All electrons are taken to have one mean free path λ, which isn't calculated. Correlations that make electrons heavier are left out.", "These are the figures of the magnetic order that is given, and can change much with that order.", "The remaining notes are on the crystal's structure and ground state.", "r²SCAN can give a metal moments that are too large, or that the real one lacks, and can choose the wrong order."], "structure": {"cell": {"a": 3.514, "b": 4.065, "c": 8.364}, "sites": [["Ta", "1a", 0, 0, 0], ["V", "2r", 0, 0.5, 0.2586], ["V", "2s", 0.5, 0, 0.2545], ["Al", "1c", 0, 0, 0.5], ["Al", "1f", 0.5, 0.5, 0], ["Al", "1h", 0.5, 0.5, 0.5]], "relaxed_in": "r²SCAN", "starting_structure": "a calculated one from the Alexandria database"}, "values": {"plasma_frequency_eV": 2.16, "rms_fermi_velocity_1e5_m_per_s": 2.24, "resistivity_times_mean_free_path_1e-16_ohm_m2": 25.4, "lowest_plasma_frequency_eV": 0.85, "highest_plasma_frequency_eV": 2.74, "resistivity_times_mean_free_path_along_best_axis_1e-16_ohm_m2": 16.0, "resistivity_times_mean_free_path_along_worst_axis_1e-16_ohm_m2": 133}, "ground_state": {"method": "r²SCAN", "program": "dft", "energy_above_hull_meV_per_atom": 120, "magnetic_order": "antiferromagnetic"}, "notes_on_the_results": {"notes": ["The plasma frequency is 2.74 eV along a, 2.40 along b and 0.85 along c, with a root mean square of 2.16. On their own k-mesh, these sums have 0.53 states per eV and atom at the Fermi level.", "The resistivity times λ is 16.0 × 10⁻¹⁶ Ω m² along a, 20.8 along b and 133 along c, with a harmonic mean of 25.4."]}, "run_times": {"this_property": ["r²SCAN single point with band energies, 14 runs (16 atoms, 360 k-points, spin-polarised): from 16 s (bands at 70 k-points) to 58 s (bands at 320 k-points) on 16 vCPUs (AMD EPYC), summing to 11 min.", "BoltzTraP2, band interpolation and Boltzmann transport, 5 runs (16 atoms, 26 bands): from 5 s (70 irreducible k-points) to 55 s (2,736 irreducible k-points) on 4 vCPUs (AMD EPYC), summing to 80 s.", "Together these used 3.0 vCPU-hours."]}}